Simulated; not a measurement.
{"formula": "K2Ce3S6", "space_group": "C2/m", "property": "magnetic ground state among collinear orders", "method": {"name": "r²SCAN+rVV10", "program": "dft", "known_error": "On compounds of Ce, Yb and the actinides in our tests, it told rightly whether a magnet has a net moment or is an antiferromagnet in 29 of 41, and gave moments to 30 of 43 that have no magnetic order. Its competing phases and elements may have used any of our builds. Put on one zero, their energies agreed within 0.13 meV per atom in nine of ten, but about one magnetic run in fifty ended in another state."}, "notes": ["The moments are spins alone, and a site's is that within a sphere whose radius is about 0.4 of its atom's shortest bond.", "A label such as Ce1 counts that element's sites, in the structure's order.", "The polarisation is averaged over about 0.1 eV.", "r²SCAN leaves the 4f electron of trivalent Ce at the Fermi level, which can make an insulator a metal. A partly filled 4f shell has several states in r²SCAN, and a calculation can end in one that is up to 0.1 eV per atom above the lowest.", "r²SCAN+rVV10 can give a metal moments that are too large, or that the real one lacks, and can choose the wrong order.", "The moment on Ce is the spin alone, without the orbital moment, which opposes the spin and is usually larger."], "caution": "Some of these results are doubtful; see the notes after them.", "structure": {"cell": {"a": 7.2, "b": 12.464, "c": 7.682, "beta": 108.09}, "sites": [["K", "4g", 0, 0.1673, 0], ["Ce", "2c", 0, 0, 0.5], ["Ce", "4h", 0, 0.3345, 0.5], ["S", "4i", 0.2626, 0, 0.2983], ["S", "8j", 0.2312, 0.1686, 0.7003]], "relaxed_in": "r²SCAN+rVV10", "starting_structure": "a calculated one from the Alexandria database"}, "values": {"magnetic_order": "ferromagnetic", "kind_of_order_is_decided_in_this_method": false, "net_moment_μB_per_formula_unit": 2.0, "magnetisation_T": 0.071, "site_moments_μB": {"Ce1": 0.7, "Ce2": 0.7, "S1": -0.03, "S2": -0.03}, "spin_polarisation_at_fermi_level_percent": 100, "whole_band_gap_of_the_insulating_spin_eV": 2.8, "list_of_orders": [{"order": "parallel spins", "energy_meV_per_magnetic_atom": 0}, {"order": "spins opposed in none of the Ce2–Ce2 pairs at 4.13 Å, none of the Ce1–Ce2 pairs at 4.17 Å and all of the Ce1–Ce1 pairs at 7.68 Å", "energy_meV_per_magnetic_atom": 0.0}, {"order": "spins opposed in none of the Ce2–Ce2 pairs at 4.13 Å, all of the Ce1–Ce2 pairs at 4.17 Å and none of the Ce1–Ce1 pairs at 7.68 Å", "energy_meV_per_magnetic_atom": 2.0}, {"order": "spins opposed in all of the Ce2–Ce2 pairs at 4.13 Å, half of the Ce1–Ce2 pairs at 4.17 Å and none of the Ce1–Ce1 pairs at 7.68 Å", "energy_meV_per_magnetic_atom": 2.3}]}, "ground_state": {"method": "r²SCAN+rVV10", "program": "dft", "energy_above_hull_meV_per_atom": 30}, "notes_on_the_results": {"notes": ["By their coarse meshes of k-points, the list's energies can be several meV off.", "The magnetic order is undecided, since the lowest states are too close to rank with confidence. One of them has opposed spins and no net moment, and the values are for another.", "This is the lowest state found from 15 collinear starts. The list's distances and energies, per Ce, are from rougher runs with fewer k-points, on the structure relaxed from parallel spins. With the full k-points, and relaxed only where that promised a gain, the best other state lies within 0.1 meV per Ce of it. The list leaves out further states, from +2.0 up.", "It is a half-metal, with its gap in the minority spin."]}}